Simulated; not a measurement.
{"formula": "Na3Sb", "space_group": "P6_3/mmc", "property": "the gap's shift by zero-point motion and by warming, and its slope", "method": {"name": "the gap with temperature, starting from the crystal as relaxed in r²SCAN+rVV10", "program": "VASP 6.6.1; our DFT code; the learned potential PET-OMAD", "settings": {"functional": "r2SCAN"}, "run_in": "r²SCAN", "in_general": "Second-order perturbation theory (Allen, Heine and Cardona, non-adiabatic) shifts the ground state's band edges by PBEsol's or r²SCAN's harmonic phonons, corrected for long polar waves. Thermal expansion comes from a learned potential, which relaxes the crystal itself, and its effect from the ground state's method. Anharmonicity, spin–orbit coupling and excitons are omitted. PBE's zero-point shifts mostly lie within 25% of measured ones (Miglio and others, 2020), and slopes are usually too gentle. A run that names no functional takes r²SCAN where the tool allows that for the crystal, and otherwise PBEsol. In our tests on 15 crystals, r²SCAN's zero-point shifts were 40% over measured ones at the median. PBEsol's shifts are ABINIT's or Quantum ESPRESSO 7.5's, with our own pseudopotentials. r²SCAN's are VASP's, from displaced supercells. Our scripts join the sums and work out α, the expansion, supercells' force constants and, outside ABINIT, the longest waves."}, "structure": {"cell": {"a": 5.305, "c": 9.436}, "sites": [["Na", "2b", 0, 0, 0.25], ["Na", "4f", "1/3", "2/3", 0.5832], ["Sb", "2c", "1/3", "2/3", 0.25]], "relaxed_in": "r²SCAN+rVV10", "starting_structure": "a measured one from the Crystallography Open Database"}, "values": {"zero-point_shift_of_the_gap_with_r²SCAN's_phonons_in_meV": null, "shift_of_the_gap_at_300_K_from_the_static_crystal's_with_r²SCAN's_phonons_in_meV": null, "change_of_the_gap_with_temperature_near_300_K_with_r²SCAN's_phonons_in_meV/K": null, "change_of_the_gap_with_temperature_near_300_K_at_a_fixed_lattice_with_r²SCAN's_phonons_in_meV/K": -0.435, "zero-point_shift_of_the_gap_at_a_fixed_lattice_with_r²SCAN's_phonons_in_meV": -68, "shift_of_the_gap_at_300_K_at_a_fixed_lattice_with_r²SCAN's_phonons_in_meV": -168, "band_gap_at_300_K_with_r²SCAN's_phonons_in_eV": null, "Fröhlich_coupling_α_of_the_more_strongly_coupled_carrier_with_r²SCAN's_phonons": 1.8}, "notes_on_the_results": {"notes": ["The gap with temperature, by the non-adiabatic theory of Allen, Heine and Cardona in VASP, with r²SCAN's electrons and harmonic phonons in the ground state's own cell. Between the ground state's band edges this calculation has a gap of 1.02 eV.", "At a fixed lattice, zero-point motion moves the valence edge (at Γ) by +41 meV and the conduction edge (at Γ) by −27, and so the gap by −68. At 300 K these are +94, −74 and −168 meV.", "For comparison, the long-range field of polar phonons alone would bind a hole by 35 meV (α = 1.8, with ⟨√m⟩² = 1.3 electron masses), and an electron by 11 meV (α = 0.56, with ⟨√m⟩² = 0.12 electron masses). That is Fröhlich's αħω, with ε∞ = 7.1, ε₀ = 12.3 and a mean polar phonon of 19 meV. The Born charges and ε∞ are by perturbation theory in our DFT code, with r²SCAN.", "The phonons' mean energy is 15 meV. The atoms' root mean square displacements along one axis at 0 and 300 K are, in pm: Na 8.1 and 18.2; Sb 4.4 and 12.2.", "The thermal expansion is left out, since in the learned potential PET-OMAD, which relaxes the structure in place of DFT, some modes change so steeply with strain that the approximation fails by 300 K, as it does near a soft mode or in a very anharmonic crystal. Taken at face value it gives a mean linear coefficient of 18.6 × 10⁻⁶/K.", "Without the expansion there are no totals. At a fixed lattice, the gap changes by −0.435 meV/K near 300 K.", "The phonons were calculated in one supercell, of 144 atoms and with one wave vector for its electrons, and interpolated to a mesh of 20×20×12, with a correction for longer polar waves. Halving that mesh moves the shifts at 0 and 300 K by 14 and 9 meV, and the slope by 0.03 meV/K. The sum's broadening, of 20 meV, makes the polar phonons' part of the slope a tenth or two too steep. Na moves so far that anharmonicity, which is left out, probably matters at 300 K. Spin–orbit coupling is left out, which with Sb can change an edge and its shift.", "In a first supercell, of 64 atoms, a phonon branch came out imaginary or nearly so between the calculated wave vectors, so the run was repeated in one of 144 atoms, whose result this is. The first supercell's shifts at a fixed lattice, at 0 and 300 K, were −69 and −174 meV, with a slope of −0.456 meV/K."]}, "run_times": {"this_calculation": ["Our DFT code, r²SCAN single point (8 atoms, 144 k-points): 7 s on 4 vCPUs (Intel Xeon).", "Our DFT code, r²SCAN DFPT permittivity and Born charges with their ground state (8 atoms, 144 k-points, 405-point k-mesh for the density and further k-points of its own for the field's response): 28 s on 16 vCPUs (AMD EPYC).", "The learned potential PET-OMAD, relaxation, and quasi-harmonic phonons in supercells (8-atom unit cell): 76 s on 4 vCPUs (AMD EPYC)."]}}